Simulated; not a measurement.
{"formula": "La9Sb16Br3", "space_group": "P6_3/m", "property": "effective masses", "method": {"name": "r²SCAN+rVV10 without spin–orbit coupling or phonons, as the bare bands' conductivity masses, averaged over each edge's carriers at 300 K", "program": "The DFT code and BoltzTraP2 26.3.1", "known_error": "In our tests against HSE06 with spin–orbit coupling, r²SCAN's mean masses were 8% off for the electrons of 12 semiconductors and 13% off for the holes of nine, which were mostly too light."}, "notes": ["A carrier's mass is the harmonic mean over directions.", "The distance to the next band is the least at one k-point, among the states within 0.1 eV of the edge.", "Spin–orbit coupling on its heavy atoms can change the masses markedly."], "caution": "The crystal's structure or ground state is in some doubt; see the notes after the results.", "values": {"electron_mass_mₑ": 0.7, "electron_masses_by_direction_mₑ": {"in the ab plane": 3.2, "along c": 0.27}, "electron_density_of_states_mass_mₑ": 1.3, "effective_density_of_conduction_states_at_300_K_per_cm3": 3.8e+19, "conduction_bottom_at": "Γ", "distance_to_the_next_conduction_band_eV": 0.0, "hole_mass_mₑ": 1.0, "hole_masses_by_direction_mₑ": {"in the ab plane": 5.1, "along c": 0.4}, "hole_density_of_states_mass_mₑ": 2.1, "effective_density_of_valence_states_at_300_K_per_cm3": 7.4e+19, "valence_top_at": "M", "distance_to_the_next_valence_band_eV": 0.0}, "structure": {"cell": {"a": 21.373, "c": 4.32}, "sites": [["La", "6h", 0.0068, 0.4006, 0.25], ["La", "6h", 0.0936, 0.2449, 0.25], ["La", "6h", 0.5416, 0.2328, 0.25], ["Sb", "2c", "1/3", "2/3", 0.25], ["Sb", "6h", 0.0119, 0.7263, 0.25], ["Sb", "6h", 0.1034, 0.5865, 0.25], ["Sb", "6h", 0.1775, 0.4278, 0.25], ["Sb", "6h", 0.357, 0.1319, 0.25], ["Sb", "6h", 0.5083, 0.3711, 0.25], ["Br", "6h", 0.1478, 0.0504, 0.25]], "relaxed_in": "r²SCAN+rVV10", "starting_structure": "a measured one from the Crystallography Open Database"}, "ground_state": {"method": "r²SCAN+rVV10", "program": "dft", "energy_above_hull_meV_per_atom": 0, "magnetic_order": "none"}, "notes_on_the_results": {"notes": ["The remaining notes are on the crystal's structure and ground state.", "The ground state's band edges weren't searched for again with spin–orbit coupling, so its gap with that may be too wide.", "In r²SCAN+rVV10, a gap as narrow as this crystal's is often half the real one, or less."]}, "run_times": {"this_property": ["r²SCAN+rVV10 single point with band energies, 7 runs (56 atoms, 28 k-points): from 25 s (bands at 1 k-point) to 17 min (bands at 320 k-points) on 16 vCPUs (Intel Xeon), summing to 60 min.", "BoltzTraP2, band interpolation and Boltzmann transport (56 atoms, 19 bands, 455 irreducible k-points): 5 s on 4 vCPUs (AMD EPYC).", "Together these used 16 vCPU-hours."]}}